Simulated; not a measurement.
{"formula": "MgScON", "space_group": "P4/mmm", "property": "large polarons", "method": {"name": "r²SCAN, by Fröhlich's model and Feynman's solution of it, from the band masses, the Born charges and the vibrations at Γ", "program": "dft", "known_error": "In our tests on six simple semiconductors and halides, the electrons' coupling lay within 20% of the value that follows from measurements in five (listed by Devreese, arXiv:cond-mat/0004497) and was half of it in CuCl (whose measured phonon we took from memory), and holes, edges of d or f bands and compounds of Pb, Bi or Po weren't tested."}, "notes": ["Masses are in electron masses, at the polar phonons' energy from each band edge, and α is the Fröhlich coupling. The model leaves out short-range forces, which can trap a carrier whatever its α.", "The remaining notes are on the crystal's structure and ground state.", "The gap in r²SCAN is typically 20 to 30% too narrow, by our tests."], "caution": "Some of these results are doubtful; see the notes after them.", "values": {"electron_frohlich_coupling": 1.02, "electron_polaron_binding_meV": 89, "electron_polaron_mass_m_e": 0.38, "hole_frohlich_coupling": 1.14, "hole_polaron_binding_meV": 99, "hole_polaron_mass_m_e": 0.51, "mean_longitudinal_polar_phonon_meV": 85}, "structure": {"cell": {"a": 3.112, "c": 4.366}, "sites": [["Mg", "1a", 0, 0, 0], ["Sc", "1d", 0.5, 0.5, 0.5], ["O", "1c", 0.5, 0.5, 0], ["N", "1b", 0, 0, 0.5]], "relaxed_in": "r²SCAN", "starting_structure": "a calculated one from the Open Quantum Materials Database"}, "ground_state": {"method": "r²SCAN", "program": "dft", "energy_above_hull_meV_per_atom": 77, "magnetic_order": "none"}, "notes_on_the_results": {"notes": ["ε∞ is 6.19 and ε₀ is 27.3, and 1/ε∞ − 1/ε₀, as a mean over directions, is 0.126. The longitudinal polar modes that screen most lie at about 87 meV.", "Electrons, at Γ: the conductivity mass is 0.30, and α uses ⟨√m⟩² = 0.38. Summed over the polar modes, α is 1.02, and with a mean phonon of 86 meV the length √(ħ/2mω) is 10.8 Å. The polaron is bound by 88.9 meV, and its mass is 0.38. With the band's anisotropy, the coupling is taken to add to the polaron's mass as α = 1.34 would in a round band. By direction and band, the masses run from about 0.20 to 3.0 or more, so one mass stands for them only roughly.", "Holes, at Γ: the conductivity mass is 0.39, and α uses ⟨√m⟩² = 0.47, over 2 bands. Summed over the polar modes, α is 1.14, and with a mean phonon of 86 meV the length √(ħ/2mω) is 9.7 Å. The polaron is bound by 98.9 meV, and its mass is 0.51. With the band's anisotropy, the coupling is taken to add to the polaron's mass as α = 1.45 would in a round band. By direction and band, the masses run from about 0.17 to 3.8 or more, so one mass stands for them only roughly.", "With so narrow a calculated gap, ε∞ and a light band's mass can be far off, and the polarons' values with them."]}, "run_times": {"this_property": ["r²SCAN DFPT Γ-point phonons, permittivity and Born charges with their ground state (4 atoms, 490 k-points, 1,521-point k-mesh for the density and further k-points of its own for the field's response): 58 s on 4 vCPUs (Intel Xeon).", "r²SCAN single point with band energies, 7 runs (4 atoms, 200 k-points): from 5 s (bands at 5 k-points) to 6 s (bands at 49 k-points) on 4 vCPUs (Intel Xeon), summing to 36 s.", "Together these used 6.3 vCPU-minutes."]}}